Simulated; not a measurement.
{"formula": "KNiPO4", "space_group": "R-3", "property": "effective masses", "method": {"name": "r²SCAN+U without spin–orbit coupling or phonons, as the bare bands' conductivity masses, averaged over each edge's carriers at 300 K", "program": "The DFT code and BoltzTraP2 26.3.1"}, "notes": ["A carrier's mass is the harmonic mean over directions.", "The distance to the next band is the least at one k-point, among the states within 0.1 eV of the edge.", "The moments are held in their order, which a real crystal may have lost at 300 K. Another order, even of nearly the same energy, can halve or double a heavy mass.", "Values are capped at 50 mₑ. A heavier mass is only rough, and the interpolation's noise can make it far too light.", "These masses can depend strongly on the U, and with the same U two codes differed by a quarter in one of our tests. Real carriers in such a crystal may hop as small polarons, which are left out.", "Coordinates of k are in the reciprocal axes of the conventional cell.", "The remaining notes are on the crystal's structure and ground state.", "In our tests on oxides of divalent Mn or Ni, the gap in r²SCAN with a U was mostly too narrow, by up to 1.8 eV.", "r²SCAN+U can choose the wrong magnetic order, or give one to a crystal that really has none."], "caution": "Some of these results are doubtful; see the notes after them.", "values": {"electron_mass_mₑ": "over 50", "electron_masses_by_direction_mₑ": {"in the ab plane": 35, "along c": "over 50"}, "electron_density_of_states_mass_mₑ": 28, "effective_density_of_conduction_states_at_300_K_per_cm3": 3.8e+21, "conduction_bottom_at": "near k = (0.33, 0.33, 0)", "distance_to_the_next_conduction_band_of_its_spin_eV": 0.0, "hole_mass_mₑ": 4.5, "hole_masses_by_direction_mₑ": {"in the ab plane": 3.0, "along c": "over 50"}, "hole_density_of_states_mass_mₑ": 8.8, "effective_density_of_valence_states_at_300_K_per_cm3": 6.5e+20, "valence_top_at": "near k = (0.33, 0.33, 0)", "distance_to_the_next_valence_band_of_its_spin_eV": 0.06}, "structure": {"cell": {"a": 4.841, "c": 28.029}, "sites": [["K", "6c", 0, 0, 0.2109], ["Ni", "6c", 0, 0, 0.3349], ["P", "6c", 0, 0, 0.061], ["O", "6c", 0, 0, 0.1154], ["O", "18f", 0.0056, 0.3071, 0.9572]], "relaxed_in": "r²SCAN+U (U = 2.4 eV on Ni)", "starting_structure": "a calculated one from the Open Quantum Materials Database"}, "ground_state": {"method": "r²SCAN+U", "program": "dft", "energy_above_hull_meV_per_atom": 0, "magnetic_order": "antiferromagnetic"}, "notes_on_the_results": {"notes": ["Electrons, whose edge lies at a point near k = (0.33, 0.33, 0): 34.7 mₑ in the ab plane and 460 along c, with a harmonic mean of 50. Their density-of-states mass, with all bands and valleys, is 28.5 mₑ. At the edge's own wavevector, the next band of its spin lies 0.14 eV higher. Among the states within 0.1 eV of the edge, that vertical distance falls to zero.", "Holes, whose edge lies at a point near k = (0.33, 0.33, 0): 3.03 mₑ in the ab plane and 680 along c, with a harmonic mean of 4.53. Their density-of-states mass, with all bands and valleys, is 8.80 mₑ. At the edge's own wavevector, the next band of its spin lies 0.17 eV lower. Among the states within 0.1 eV of the edge, that vertical distance falls to about 0.06 eV."], "on_the_method": {"known_error": "We have no test on magnets or on bands as narrow as its electrons' and holes', whose masses depend strongly on the functional and the U, and whose real carriers often hop as small polarons."}}, "run_times": {"this_property": ["r²SCAN+U single point with band energies, 5 runs (14 atoms, 256 k-points, spin-polarised): from 18 s (bands at 2 k-points) to 52 s (bands at 320 k-points) on 16 vCPUs (Intel Xeon), summing to 3.3 min.", "BoltzTraP2, band interpolation and Boltzmann transport (14 atoms, 12 bands, 180 irreducible k-points): 10 s on 4 vCPUs (AMD EPYC).", "Together these used 54 vCPU-minutes."]}}